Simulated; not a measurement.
{"formula": "PbHg2UO6", "space_group": "R-3", "property": "spin–orbit splittings at the band edges", "method": {"name": "r²SCAN with spin–orbit coupling", "program": "dft", "known_error": "In our tests on 11 semiconductors with no atom heavier than tellurium, r²SCAN's split-off energies were typically 5% under the measured ones (in Carrier and Wei, arXiv:cond-mat/0403409), while its gaps are usually too narrow, and its spin splittings have had only one test against measurement (Sakano et al., arXiv:1205.3005)."}, "notes": ["The bands, and so the gap, were made self-consistent with spin–orbit coupling, with no atom moved.", "The crystal has an inversion, which with time reversal keeps every level twofold, so no band's spins are split.", "Coordinates of k are in the reciprocal axes of the conventional cell.", "The remaining notes are on the crystal's structure and ground state.", "Where empty 5f levels set the gap, that in r²SCAN can be far narrower than a hybrid functional's, and we haven't tested it against measurement.", "With spin–orbit coupling a gap in r²SCAN is usually too narrow, so it needn't be nearer the real one than the gap without."], "structure": {"cell": {"a": 5.974, "c": 15.273}, "sites": [["Pb", "3a", 0, 0, 0], ["Hg", "6c", 0, 0, 0.2596], ["U", "3b", 0, 0, 0.5], ["O", "18f", 0.0075, 0.2882, 0.5802]], "relaxed_in": "r²SCAN", "starting_structure": "a calculated one from the Alexandria database"}, "values": {"r²SCAN_gap_without_the_coupling_eV": 1.54, "r²SCAN_gap_with_the_coupling_eV": 1.35, "valence_top_at": "zone-boundary point k = (0.5, 0, 0.5)", "conduction_bottom_at": "near k = (0, 0, 0.75)", "valence_spin_splitting_meV": 0, "valence_spin_splitting_coefficient_α_eV_Å": 0, "conduction_spin_splitting_meV": 0, "conduction_spin_splitting_coefficient_α_eV_Å": 0}, "ground_state": {"method": "r²SCAN", "program": "dft", "energy_above_hull_meV_per_atom": 91, "magnetic_order": "none"}, "notes_on_the_results": {"notes": ["Without the coupling, neither edge is a threefold level that lies clear of the other bands, so no split-off energy is given."]}, "run_times": {"this_property": ["r²SCAN+SOC single point with band energies (10 atoms, 4×4×4 k-mesh, with a search for the band edges over many further k-points): 11 s on 16 vCPUs (Intel Xeon)."]}}